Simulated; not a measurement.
{"series": "Ru(acac)2(CO)2* → Ru(acac)(CO)2* + acac* (acac is acetylacetonate, C5H7O2), on the clean faces of conductors", "what_changes": "the face", "about": "These values are gathered from the members' own records, and the series may have further members that aren't given here. A pair of members is compared in the methods that have both. The methods disagree on it if two put it in opposite orders, each by more than any stated margin, and it's otherwise too close to tell if one is within that margin. Signs are counted likewise. A percentage is null where the mean size is within the margin. Agreement between methods doesn't show that they're right.", "quantities": [{"quantity": "the reaction's energy, in eV", "methods_and_checks": ["Plane-wave PAW DFT. rev-vdW-DF2 made the structures and vibrations, from starts that learned potentials proposed, and r²SCAN+rVV10, optB88-vdW and RPBE are single points on those structures. optB88-vdW is close kin to rev-vdW-DF2, so their agreement shows little, and RPBE has no dispersion, so it binds large fragments too weakly. A star marks what is adsorbed. Each fragment is alone in its cell on a clean face, where a film that grows is crowded and rough. Energies are electronic, with no zero-point energy unless they say so. Against 9 binding energies of H, O and small molecules on Ru, Rh and Ir, derived from measurements, the mean absolute error was 0.33 eV (29% of the mean size) in rev-vdW-DF2, 0.49 (43%) in r²SCAN+rVV10, 0.33 (29%) in optB88-vdW and 0.29 (25%) in RPBE. In rev-vdW-DF2, all of them were too strong. RPBE's error is mostly that of NH₃ and two alkanes, which it binds too weakly or not at all. In rev-vdW-DF2, 7 differences between them of over 0.2 eV (0.61 on average) were 25% off, and 100% had the right sign. So rev-vdW-DF2 missed our pass mark (0.2 eV and 25%, with differences under 50% off and 85% right in sign). Trends between faces are barely tested. No measured case had a halogen, a precursor or a large ligand, or was on Mo or a compound. In all 26 whole reactions that were checked against tabulated enthalpies (of metal halides, carbonyls and RuO₄), all four methods put the way from the gaseous precursor to the film too far uphill, by a mean 1.6 to 1.9 eV a molecule (47% to 57% of the mean size). Their spread doesn't show this error, and how it's shared among the steps is unknown."], "members": [{"member": "CsCl-type RuSi(110)", "note": "Ru(acac)2(CO)2* is taken as it lands from the gas, with no full bond from its Ru to the slab. A form with one may be much lower, and may be the one in which it lands on another face.", "rev-vdW-DF2": -1.58, "r²SCAN+rVV10": -1.62, "optB88-vdW": -1.49, "RPBE": -1.36}, {"member": "Ru(0001)", "note": "Ru(acac)2(CO)2* is taken as it lands from the gas, with no full bond from its Ru to the slab. A form with one may be much lower, and may be the one in which it lands on another face. Ru(acac)(CO)2* has a ligand that touches its Ru only by another atom than the usual C, which is 2.64 Å away.", "rev-vdW-DF2": -1.73, "r²SCAN+rVV10": -1.67, "optB88-vdW": -1.52, "RPBE": -0.88}, {"member": "Ru(10-11)", "rev-vdW-DF2": -1.28, "r²SCAN+rVV10": -1.23, "optB88-vdW": -1.22, "RPBE": -1.61}, {"member": "Ru(10-15)", "rev-vdW-DF2": -2.58, "r²SCAN+rVV10": -2.75, "optB88-vdW": -2.52, "RPBE": -2.48}, {"member": "RuAl(100)", "note": "Ru(acac)2(CO)2* is taken as it lands from the gas, with no full bond from its Ru to the slab. A form with one may be much lower, and may be the one in which it lands on another face.", "rev-vdW-DF2": -1.61, "r²SCAN+rVV10": -1.42, "optB88-vdW": -1.5, "RPBE": -1.65}, {"member": "RuAl(110)", "note": "Ru(acac)2(CO)2* is taken as it lands from the gas, with no full bond from its Ru to the slab. A form with one may be much lower, and may be the one in which it lands on another face.", "rev-vdW-DF2": -1.62, "r²SCAN+rVV10": -1.44, "optB88-vdW": -1.52, "RPBE": -1.4}], "agreement": {"margin": 0.05, "all methods but RPBE": {"on_each_member's_sign": {"agree": 6, "disagree": 0}, "on_each_pair's_order": {"agree": 9, "disagree": 0, "too_close_to_tell": 6}}, "all methods": {"on_each_member's_sign": {"agree": 6, "disagree": 0}, "on_each_pair's_order": {"agree": 5, "disagree": 7, "too_close_to_tell": 3}}, "r²SCAN+rVV10 against rev-vdW-DF2": {"on_each_member's_sign": {"agree": 6, "disagree": 0}, "on_each_pair's_order": {"agree": 11, "disagree": 0, "too_close_to_tell": 4}, "mean_difference": 0.045, "mean_absolute_difference_as_percent_of_the_mean_size": 6.6, "mean_absolute_difference_in_changes_between_members_as_percent_of_their_mean_size": 35.5}, "optB88-vdW against rev-vdW-DF2": {"on_each_member's_sign": {"agree": 6, "disagree": 0}, "on_each_pair's_order": {"agree": 9, "disagree": 0, "too_close_to_tell": 6}, "mean_difference": 0.105, "mean_absolute_difference_as_percent_of_the_mean_size": 6.1, "mean_absolute_difference_in_changes_between_members_as_percent_of_their_mean_size": 13.1}, "RPBE against rev-vdW-DF2": {"on_each_member's_sign": {"agree": 6, "disagree": 0}, "on_each_pair's_order": {"agree": 5, "disagree": 6, "too_close_to_tell": 4}, "mean_difference": 0.17, "mean_absolute_difference_as_percent_of_the_mean_size": 16.9, "mean_absolute_difference_in_changes_between_members_as_percent_of_their_mean_size": 97.7}}}, {"quantity": "the barrier, as the rise from the reactants to the highest of them, the top and the products, in eV", "methods_and_checks": ["Plane-wave PAW DFT. rev-vdW-DF2 made the structures and vibrations, from starts that learned potentials proposed, and r²SCAN+rVV10, optB88-vdW and RPBE are single points on those structures. optB88-vdW is close kin to rev-vdW-DF2, so their agreement shows little, and RPBE has no dispersion, so it binds large fragments too weakly. A star marks what is adsorbed. Each fragment is alone in its cell on a clean face, where a film that grows is crowded and rough. Energies are electronic, with no zero-point energy unless they say so. Against 15 barriers of small molecules on Ru, Rh, Ir and NiAl, derived from measurements (three are those of functionals that match molecular beams, one of them RPBE), the mean absolute error was 0.41 eV (46% of the mean size) in rev-vdW-DF2, 0.50 (55%) in r²SCAN+rVV10, 0.35 (39%) in optB88-vdW and 0.16 (18%) in RPBE. On average rev-vdW-DF2 put the 7 from the gas 0.56 eV (77%) too low, the 5 splittings on the surface 0.29 eV (31%) too low and the 3 recombinations 0.28 eV (22%) too high. In rev-vdW-DF2, 29 differences between them of over 0.2 eV (0.87 on average) were 58% off, and 86% had the right sign. So rev-vdW-DF2 missed our pass mark (0.2 eV and 25%, with differences under 50% off and 85% right in sign). RPBE met it. Trends between faces are barely tested. No measured case had a halogen, a precursor or a large ligand, or was on Mo or a silicide. In all 26 whole reactions that were checked against tabulated enthalpies (of metal halides, carbonyls and RuO₄), all four methods put the way from the gaseous precursor to the film too far uphill, by a mean 1.6 to 1.9 eV a molecule (47% to 57% of the mean size). Their spread doesn't show this error, and how it's shared among the steps is unknown."], "members": [{"member": "CsCl-type RuSi(110)", "note": "The reactants are still whole on both sides of this saddle, so it only changes how they're bound. Ru(acac)2(CO)2* is taken as it lands from the gas, with no full bond from its Ru to the slab. A form with one may be much lower, and may be the one in which it lands on another face.", "rev-vdW-DF2": 0.88, "r²SCAN+rVV10": 0.71, "optB88-vdW": 0.87, "RPBE": 0.87}, {"member": "Ru(0001)", "note": "The reactants are still whole on both sides of this saddle, so it only changes how they're bound. Ru(acac)2(CO)2* is taken as it lands from the gas, with no full bond from its Ru to the slab. A form with one may be much lower, and may be the one in which it lands on another face. Ru(acac)(CO)2* has a ligand that touches its Ru only by another atom than the usual C, which is 2.64 Å away.", "rev-vdW-DF2": 0.7, "r²SCAN+rVV10": 0.76, "optB88-vdW": 0.62, "RPBE": 0.78}, {"member": "Ru(10-11)", "rev-vdW-DF2": 0.17, "r²SCAN+rVV10": 0.25, "optB88-vdW": 0.15, "RPBE": 0.06}, {"member": "Ru(10-15)", "note": "The reactants are still whole on both sides of this saddle, so it only changes how they're bound. ", "rev-vdW-DF2": 0.28, "r²SCAN+rVV10": 0.12, "optB88-vdW": 0.22, "RPBE": 0.6}, {"member": "RuAl(100)", "note": "The saddle's mode hardly changes the reacting Ru–C distance, so it's mainly another motion, such as a turn, a slide or an approach to the slab. Further bonds part past its top. Ru(acac)2(CO)2* is taken as it lands from the gas, with no full bond from its Ru to the slab. A form with one may be much lower, and may be the one in which it lands on another face.", "rev-vdW-DF2": 0.81, "r²SCAN+rVV10": 0.92, "optB88-vdW": 0.78, "RPBE": 0.81}, {"member": "RuAl(110)", "note": "Ru(acac)2(CO)2* is taken as it lands from the gas, with no full bond from its Ru to the slab. A form with one may be much lower, and may be the one in which it lands on another face.", "rev-vdW-DF2": 0.67, "r²SCAN+rVV10": 0.8, "optB88-vdW": 0.73, "RPBE": 0.59}], "agreement": {"margin": 0.05, "all methods but RPBE": {"on_each_member's_sign": {"agree": 6, "disagree": 0}, "on_each_pair's_order": {"agree": 9, "disagree": 3, "too_close_to_tell": 3}}, "all methods": {"on_each_member's_sign": {"agree": 6, "disagree": 0}, "on_each_pair's_order": {"agree": 7, "disagree": 4, "too_close_to_tell": 4}}, "r²SCAN+rVV10 against rev-vdW-DF2": {"on_each_member's_sign": {"agree": 6, "disagree": 0}, "on_each_pair's_order": {"agree": 10, "disagree": 3, "too_close_to_tell": 2}, "mean_difference": 0.00833, "mean_absolute_difference_as_percent_of_the_mean_size": 20.2, "mean_absolute_difference_in_changes_between_members_as_percent_of_their_mean_size": 45.1}, "optB88-vdW against rev-vdW-DF2": {"on_each_member's_sign": {"agree": 6, "disagree": 0}, "on_each_pair's_order": {"agree": 13, "disagree": 0, "too_close_to_tell": 2}, "mean_difference": -0.0233, "mean_absolute_difference_as_percent_of_the_mean_size": 7.4, "mean_absolute_difference_in_changes_between_members_as_percent_of_their_mean_size": 16.6}, "RPBE against rev-vdW-DF2": {"on_each_member's_sign": {"agree": 6, "disagree": 0}, "on_each_pair's_order": {"agree": 12, "disagree": 0, "too_close_to_tell": 3}, "mean_difference": 0.0333, "mean_absolute_difference_as_percent_of_the_mean_size": 17.1, "mean_absolute_difference_in_changes_between_members_as_percent_of_their_mean_size": 51.1}}}]}